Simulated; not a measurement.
{"formula": "Ca2ZrIr4Ga3", "space_group": "P-4m2", "property": "orbital make-up of the electronic states", "method": {"name": "r²SCAN, with Löwdin's projections of the states", "program": "our DFT code", "known_error": "In our tests on 61 crystals, our DFT code and VASP agreed within 0.05 eV on a centre and 1 point on a share nine times in ten, but another choice of orbitals often changes a share by 10 to 60% of itself, and typically moves a centre by 0.1 eV, or by 0.3 for an early metal's d and 0.7 for a metal's p."}, "notes": ["Our DFT code projects the states on free atoms' orbitals, made orthogonal by Löwdin's method, and our own script averages over energy, so counts and shares are approximate.", "A shell's centre is the mean energy of the middle 80% of its filled states, over all its element's atoms, and its marks are the means around their 10% and 90% points. Its count includes its share of the bonds, so a formally empty shell has one too.", "Energies are from the Fermi level, and states are counted down to −12 eV, or −17 for Zr 4d, Ga 4s and Ga 4p. A shell may have gaps between its marks, so its centre is a mean and needn't be a level. Weight in a distant band can pull a mark far out, and the centre too.", "Densities of states are of both spins, and are converged to about 5%, except beside narrow peaks and in dips. Those at the Fermi level are averaged over about 0.1 eV, so beside a steep edge they take in its tail.", "The rest of the states lies in shells that aren't named, such as most elements' outer s, or in no orbital, as between the atoms. Most metals' empty p shells aren't projected on, so their neighbours' counts and shares take in part of that weight.", "The empty d shell of Ca is projected on for the shares, and not for the counts.", "The d shell of Ca is wide enough to take in part of the neighbours' states, so its weight at the Fermi level can be too high.", "These states are calculated without spin–orbit coupling, which would split Ir 5d."], "structure": {"cell": {"a": 4.176, "c": 10.912}, "sites": [["Ca", "2g", 0, 0.5, 0.276], ["Zr", "1a", 0, 0, 0], ["Ir", "1c", 0.5, 0.5, 0.5], ["Ir", "1d", 0, 0, 0.5], ["Ir", "2g", 0, 0.5, 0.8549], ["Ga", "1b", 0.5, 0.5, 0], ["Ga", "2g", 0, 0.5, 0.6234]], "relaxed_in": "r²SCAN", "starting_structure": "a calculated one from the Alexandria database"}, "values": {"filled_shells": {"Zr 4d": {"electrons_per_atom": 2.9, "centre_eV": -2.8, "lower_mark_eV": -5.0, "upper_mark_eV": -0.4}, "Ir 5d": {"electrons_per_atom": 8.2, "centre_eV": -2.45, "lower_mark_eV": -4.2, "upper_mark_eV": -0.9}, "Ga 4s": {"electrons_per_atom": 1.3, "centre_eV": -6.93, "lower_mark_eV": -8.4, "upper_mark_eV": -2.3}, "Ga 4p": {"electrons_per_atom": 2.4, "centre_eV": -3.14, "lower_mark_eV": -5.2, "upper_mark_eV": -0.6}}, "states_at_the_fermi_level_per_eV_per_atom": 0.55, "mean_states_per_eV_per_atom_in_ranges_from_the_fermi_level": {"−1.5 to 0 eV": 0.69, "−0.3 to 0 eV": 0.63, "0 to 0.3 eV": 0.43, "0 to 1.5 eV": 0.47}, "shares_at_the_fermi_level_percent": {"Ir 5d": 35, "Ga 4p": 20, "Zr 4d": 18, "Ca 3d": 8, "Ga 4s": 3, "the rest": 16}, "states_at_the_fermi_level_per_eV_per_atom_of_its_element": {"Ca 3d": 0.22, "Zr 4d": 0.97, "Ir 5d": 0.48, "Ga 4s": 0.053, "Ga 4p": 0.37}}, "ground_state": {"method": "r²SCAN", "program": "our DFT code", "energy_above_hull_meV_per_atom": 59, "magnetic_order": "none"}, "notes_on_the_results": {"notes": ["Within 1.5 eV of the Fermi level the density of states, per eV and atom and averaged over about 0.1 eV, is highest (1.00) at −1.20 eV. Within 1.5 eV of the Fermi level it is lowest (0.37) at +0.30 eV."]}, "run_times": {"this_property": ["Our DFT code, r²SCAN single point with density of states, 2 runs (10 atoms, 324 k-points, 1,536-point k-mesh for the density of states): 30 to 35 s each on 16 vCPUs (AMD EPYC).", "Of these, the runs added for the analysis of the shells (methods run: r²SCAN) used 9.3 vCPU-minutes.", "Of these, the runs added for the analysis of the Fermi level (methods run: r²SCAN) used 8.0 vCPU-minutes.", "A calculation may also rest on runs that weren't added for it."]}}